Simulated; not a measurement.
{"material": "amorphous Si₀.₆Al₀.₄O₁.₈ on GaN", "family": "amorphous insulators on GaN and silicon carbide", "design": {"channel": "GaN", "host": "Si", "guest": "Al", "share": 0.4, "nitrogen": 0}, "what": "band alignment of amorphous Si₀.₆Al₀.₄O₁.₈ on GaN(0001)", "method": "The line-up is the mean of 10 stacks in r²SCAN, and the insulator's edges are the median of 6 vibrating cells in dielectric-dependent PBE0. All were quenched with the learned potential PET-MAD. The channel's edges are HSE06's, with spin–orbit coupling. The code is our DFT code, but for the channel's lattice and spin–orbit shift and the permittivity, which are VASP's. The interfaces are abrupt, with no interlayer. A stack has a gap if r²SCAN gives it over 0.3 eV at its one k-point. The others are averaged in, and the barriers are unsound if they are the majority. The optical permittivity is from r²SCAN in VASP.", "check_against_measurements": {"summary": "Barriers for holes were compared with 18 photoemission values from three groups, mostly of simple oxides on GaN. A change of insulator within one group's values was 0.63 eV off, against 1.03 eV for predicting no change, but among the metal oxides alone it was hardly better than predicting no change. Barriers for electrons failed the same check (1.6 eV off, no better than no change), and oxynitrides, the interface's own dipole and the other properties are unchecked.", "properties": {"barrier for holes": {"bar": "missed, with an error in a change of 0.63 eV, where 0.5 was allowed and predicting no change gives 1.03", "least_change_taken_as_resolved": "0.65 eV"}}, "failed": {"barrier for electrons": "an error in a change of 1.63 eV, against a bar of 0.50 and 1.60 for predicting no change"}}, "caveats": ["The hybrid's gaps of these glasses can miss those of real films by about 2 eV either way. Silica's is 9.9 eV against a measured 8.9 (Afanas'ev and Stesmans, 2000), and MgO's barriers on GaN are 2.3 eV for holes and 0.1 for electrons, against a measured 1.2 and 2.8 (Supardan and colleagues, 2019)."], "caution": "Some of these results are doubtful; see the notes after them.", "against_photoemission": "This very pair wasn't compared. In the check's SiO₂ on GaN, the barrier for holes is within 0.1 eV of the median of 2 series of measurements (whose values span 1.2 eV). This design may miss by another amount.", "percent_of_stacks_with_a_gap": 90.0, "channel_gap_ev": 3.154, "values": {"electron_barrier_ev": 4.017, "hole_barrier_ev": 1.537, "insulator_gap_ev": 8.708, "density_g_cm3": 2.327, "optical_permittivity": 2.228}, "standard_errors_of_sampling": {"electron_barrier_ev": 0.304, "hole_barrier_ev": 0.308, "insulator_gap_ev": 0.133, "density_g_cm3": 0.031, "optical_permittivity": 0.021}, "definitions": "The barrier for holes is the channel's valence edge less the insulator's, and that for electrons is the insulator's conduction edge less the channel's. By our own rule, the glass's valence edge passes over one filled level for every 20 anions, which in oxides usually puts it 0.2 to 0.7 eV under the highest, and with nitrogen can put it further. Its conduction edge passes over up to as many empty levels that are spread over fewer than ten atoms.", "notes_on_the_results": {"known_limit": "Against 12 measured cases on GaN and SiC, ten of this method's conduction edges were within about 0.8 eV, as often high as low. MgO's was about 3 eV too low, and that of an oxide of Al and Ti 1.5 eV too high. So a change in the barrier for electrons between insulators was no better than predicting none. "}, "run_times": ["r²SCAN and HSE06 on the channel's crystal in our DFT code (4 atoms): 11 s on 16 vCPUs (Intel Xeon).", "melt, quench and vibrations of the glass with PET-MAD, 6 runs (112 atoms): 2,626 to 3,510 s each on 4 vCPUs (AMD EPYC).", "r²SCAN relaxation of the glass in our DFT code, 6 runs (112 atoms): 91 to 248 s each on 16 vCPUs (AMD EPYC, Intel Xeon).", "levels of the glass in our DFT code, once with HSE06 and twice with dielectric-dependent PBE0, 6 runs (112 atoms): 170 to 353 s each on 16 vCPUs (AMD EPYC, Intel Xeon).", "melt and quench of the insulator on the channel with PET-MAD, 10 runs (303 atoms): 1,277 to 1,824 s each on 16 vCPUs (AMD EPYC).", "r²SCAN relaxation of the stack in our DFT code, 10 runs (393 atoms): 343 to 1,706 s each on 16 vCPUs (AMD EPYC, Intel Xeon)."]}